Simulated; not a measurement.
{"formula": "MgZn3Te4", "space_group": "I-42m", "property": "electronic permittivity and Born charges", "method": {"name": "HSE06 perturbation theory, with the ions held, on the structure from r²SCAN+rVV10", "program": "dft", "known_error": "In our tests of HSE06 on 19 crystals without moments, the electronic permittivity was typically 2% from the measured one, and at worst 35% too low."}, "notes": ["Those differ slightly, which adds to the error of any difference between the runs, and can by itself fail a check.", "The indices and the reflectance, at normal incidence, hold well below the gap and above the vibrations, and the polarisability is by Clausius and Mossotti's relation. A single permittivity is a mean over directions, and the single index and the reflectance follow from the mean electronic permittivity. The principal indices are listed lowest first, and the birefringence is their spread.", "Tensors have x along a and y in the plane of a and b, and a Born tensor is that of the atom at its site's listed position, with a row for each direction of the field. An element's sites are numbered in the structure's order.", "The structure's stability wasn't tested in HSE06.", "The values leave out spin–orbit coupling.", "The remaining notes are on the crystal's structure and ground state.", "The gap in r²SCAN+rVV10 is typically 20 to 30% too narrow, by our tests.", "With spin–orbit coupling a gap in r²SCAN+rVV10 is usually too narrow, so it needn't be nearer the real one than the gap without."], "caution": "Some of these results are doubtful; see the notes after them.", "values": {"electronic_permittivity": 6.67, "refractive_index": 2.58, "principal_refractive_indices": [2.58, 2.583, 2.583], "birefringence": 0.003, "reflectance_below_the_gap": 0.195, "electronic_polarisability_Å3_per_formula_unit": 36.7, "electronic_permittivity_tensor": [[6.67, 0, 0], [0, 6.67, 0], [0, 0, 6.66]], "born_charges_e": [{"site": "Mg", "mean": 1.92, "tensor": [[1.91, 0, 0], [0, 1.91, 0], [0, 0, 1.94]]}, {"site": "Zn1", "mean": 2.02, "tensor": [[1.88, 0, 0], [0, 1.88, 0], [0, 0, 2.28]]}, {"site": "Zn2", "mean": 2.04, "tensor": [[2.12, 0.11, 0], [-0.11, 2.12, 0], [0, 0, 1.87]]}, {"site": "Te", "mean": -2.0, "tensor": [[-2.01, 0.11, 0.07], [0.11, -2.01, 0.07], [0.02, 0.02, -1.99]]}]}, "structure": {"cell": {"a": 6.179, "c": 12.318}, "sites": [["Mg", "2a", 0, 0, 0], ["Zn", "2b", 0, 0, 0.5], ["Zn", "4d", 0, 0.5, 0.25], ["Te", "8i", 0.2409, 0.2409, 0.3713]], "relaxed_in": "r²SCAN+rVV10", "starting_structure": "a calculated one from the Alexandria database"}, "ground_state": {"method": "r²SCAN+rVV10", "program": "dft", "energy_above_hull_meV_per_atom": 14, "magnetic_order": "none"}, "notes_on_the_results": {"notes": ["The field's k-mesh was a little too coarse. So HSE06's response is corrected by two thirds of the change that r²SCAN shows from that mesh to a converged one, since HSE06's electronic permittivity changed by about that share in our tests. Uncorrected, the mean electronic permittivity is 6.56."]}, "run_times": {"this_property": ["HSE06 single point (8 atoms, 16 k-points): 14 s on 16 vCPUs (AMD EPYC).", "HSE06 DFPT permittivity and Born charges with their ground state (8 atoms, 16 k-points): 5.4 min on 16 vCPUs (AMD EPYC).", "HSE06 DFPT permittivity and Born charges with their ground state (8 atoms, 75 k-points): 7.5 min on 32 vCPUs (AMD EPYC).", "r²SCAN DFPT permittivity and Born charges with their ground state (8 atoms, 16 k-points): 88 s on 4 vCPUs (Intel Xeon).", "r²SCAN DFPT permittivity and Born charges with their ground state (8 atoms, 75 k-points): 72 s on 16 vCPUs (AMD EPYC).", "r²SCAN DFPT permittivity and Born charges with their ground state (8 atoms, 75 k-points, 7×7×7 k-mesh for the density and further k-points of its own for the field's response): 39 s on 16 vCPUs (AMD EPYC).", "Together these used 6.1 vCPU-hours."]}}